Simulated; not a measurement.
{"formula": "AsS", "space_group": "Pbcn", "property": "band gap under pressure", "method": {"name": "r²SCAN+rVV10, from cells of slightly less and more volume with the shape and atoms relaxed, at 0 K", "program": "dft", "known_error": "In our tests of r²SCAN on nine mostly stiff crystals without moments, the gap's dE/d ln V was on average 1.0 eV from the measured one and its dE/dP 7 meV per GPa, though a soft crystal's error per GPa can be many times that."}, "notes": ["Its molecules, chains or layers are only weakly bound to one another, so the modulus, and any slope per GPa, is rough."], "caution": "The crystal's structure or ground state is in some doubt; see the notes after the results.", "structure": {"cell": {"a": 7.481, "b": 10.343, "c": 18.463}, "sites": [["As", "8d", 0.1215, 0.1419, 0.202], ["As", "8d", 0.1283, 0.3723, 0.7936], ["As", "8d", 0.13, 0.0904, 0.9069], ["As", "8d", 0.1363, 0.393, 0.0338], ["S", "8d", 0.1124, 0.3903, 0.5431], ["S", "8d", 0.1161, 0.0672, 0.666], ["S", "8d", 0.1339, 0.1153, 0.4487], ["S", "8d", 0.1354, 0.4175, 0.3257]], "relaxed_in": "r²SCAN+rVV10", "starting_structure": "a calculated one from the Open Quantum Materials Database"}, "values": {"gap_slope_with_pressure_meV_per_GPa": -114, "gap_slope_with_log_volume_eV": 2.54, "least_direct_gap_slope_with_log_volume_eV": 2.34, "hydrostatic_bulk_modulus_GPa": 22.2}, "measured": ["Measured on AsS (P21/c): bulk modulus 8.1 GPa (energy-dispersive X-ray diffraction)."], "ground_state": {"method": "r²SCAN+rVV10", "program": "dft", "energy_above_hull_meV_per_atom": 24, "band_gap_eV": 0.75, "magnetic_order": "none"}, "notes_on_the_results": {"notes": ["With 2% less and more volume (steps of 0.02 in ln V), and the shape and atoms relaxed, the pressure changes by +0.48 and −0.41 GPa, which is a bulk modulus of 22.2 GPa. Each 1% of volume changes a by 0.05%, b by 0.42% and c by 0.53%.", "The r²SCAN+rVV10 gap changes by −49 meV when squeezed and by +52 meV when stretched, so dE/d ln V is 2.54 eV and dE/dP is −114.3 meV per GPa.", "The least direct gap changes by −45 meV when squeezed and by +48 meV when stretched, so its dE/d ln V is 2.34 eV and its dE/dP is −105.3 meV per GPa.", "The remaining notes are on the crystal's structure and ground state.", "The crystal lies 24 meV per atom above another structure of this formula, a measured one (COD 4102905) in space group P2_1/c, made of separate As₄S₄ molecules.", "At its size, the gap in r²SCAN+rVV10 is typically 20 to 40% too narrow, by our tests, and can be under half the real one."]}, "run_times": {"this_property": ["r²SCAN+rVV10 relaxation in a fixed cell, 6 runs (64 atoms, 30 k-points): from 65 s (1 step) to 8.3 min (7 steps) on 16 vCPUs (Intel Xeon), summing to 24 min.", "r²SCAN+rVV10 single point with band energies, 3 runs (64 atoms, 24 k-points): from 88 s to 2.8 min (both of those: bands at 33 k-points) on 16 vCPUs (Intel Xeon), summing to 6.1 min.", "Together these used 8.1 vCPU-hours."]}}